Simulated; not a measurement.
{"formula": "Cr3Ir", "space_group": "Pm-3n", "property": "sound speeds, the Debye temperature, and rough estimates of the thermal conductivity", "method": {"name": "Christoffel's equation for sound, starting from the crystal as relaxed in optB88-vdW", "program": "VASP 6.6.1", "run_in": "optB88-vdW", "by_quantity": ["Debye temperature, longitudinal speed of sound, transverse speed of sound: optB88-vdW, from the elastic constants"], "in_general": "The elastic constants, from strained cells in the ground state's own method, give the speeds and the Debye temperature. Cahill's model gives the conductivity of a glass, and Slack's formula a rough one for the crystal, with no scattering calculated and the anharmonicity guessed from Poisson's ratio. In our test on 51 measured crystals, with r²SCAN's elastic constants, Slack's was typically off by a factor of 2.6, either way. The ground state's own program gives the stresses. Our own scripts fit the elastic constants to them, and apply the published formulas."}, "structure": {"cell": {"a": 4.665}, "sites": [["Cr", "6c", 0.25, 0, 0.5], ["Ir", "2a", 0, 0, 0]], "relaxed_in": "optB88-vdW", "starting_structure": "a measured one from the Crystallography Open Database"}, "values": {"longitudinal_sound_speed_of_a_polycrystal_in_km/s": 5.55, "shear_sound_speed_of_a_polycrystal_in_km/s": 2.94, "Debye_mean_of_the_sound_speeds_in_km/s": 3.27, "highest_sound_speed_in_any_direction_in_km/s": 5.9, "lowest_sound_speed_in_any_direction_in_km/s": 2.66, "acoustic_impedance_of_a_polycrystal_in_MRayl": 63.2, "Debye_temperature_from_the_elastic_constants_in_K": 418, "least_lattice_thermal_conductivity_at_300_K_by_Cahill's_model_in_W/(m_K)": 1.02, "lattice_thermal_conductivity_at_300_K_by_Slack's_formula_in_W/(m_K)": null}, "notes_on_the_results": {"notes": ["Sound, from the elastic constants by VASP's optB88-vdW: in a polycrystal 5.55 km/s lengthwise and 2.94 in shear, from a bulk modulus of 220 GPa, a shear modulus of 98.6 GPa and a density of 11.39 g/cm³. Its acoustic impedance is 63.2 MRayl.", "The three waves' speeds in km/s are 5.90, 2.66 and 2.66 along a. Over all directions they range from 2.66 to 5.90.", "Debye temperature: 418 K, from a mean speed of 3.27 km/s, which is over the single crystal's directions and weights the slowest waves most.", "Cahill's model gives 1.02 W/(m K) at 300 K for the conductivity that its lattice would have as a glass, which is roughly the least that it could have.", "In optB88-vdW it is a metal, whose electrons carry and scatter heat, so Slack's estimate is left out."]}, "run_times": {"this_calculation": ["The learned potential PET-OMat, finite-difference Hessian to precondition DFT's relaxation, 5 runs (8 atoms): 7 to 8 s each on 4 vCPUs (Intel Xeon), summing to 38 s.", "VASP, optB88-vdW relaxation in a fixed cell for the elastic constants, 5 runs (8 atoms, 15×15×15 k-mesh, spin-polarised): from 25 min (2 steps) to 3.8 h (3 steps) on 16 vCPUs (AMD EPYC), summing to 14 h.", "Together these used 230 vCPU-hours."]}}